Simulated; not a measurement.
{"formula": "GdCCl", "space_group": "C2/m", "property": "band gap", "method": {"name": "HSE06, without phonons or spin–orbit coupling", "program": "dft", "known_error": "In our tests HSE06 left no gap in two magnets that are measured to have one of about 1 eV or more."}, "notes": ["The calculation keeps the crystal's symmetry, so it could miss a gap that needs orbitals or charges to order, or atoms to pair.", "The remaining notes are on the crystal's structure and ground state.", "Without a U, r²SCAN+rVV10 can turn an insulating oxide or halide with moments into a metal."], "caution": "The crystal's structure or ground state is in some doubt; see the notes after the results.", "structure": {"cell": {"a": 6.911, "b": 3.786, "c": 9.358, "beta": 95.22}, "sites": [["Gd", "4i", 0.1439, 0, 0.1616], ["C", "4i", 0.4265, 0, 0.041], ["Cl", "4i", 0.1772, 0, 0.6563]], "relaxed_in": "r²SCAN+rVV10", "starting_structure": "a calculated one from the Open Quantum Materials Database"}, "values": {"band_gap_eV": 0.0}, "ground_state": {"method": "r²SCAN+rVV10", "program": "dft", "energy_above_hull_meV_per_atom": 0, "band_gap_eV": 0.0, "magnetic_order": "antiferromagnetic"}, "notes_on_the_results": {"notes": ["The valence and conduction bands overlap, by at least 0.63 eV.", "The remaining notes are on the crystal's structure and ground state.", "r²SCAN+rVV10 can choose the wrong magnetic order in a metal."]}, "run_times": {"this_property": ["HSE06 single point with band energies, 2 runs (12 atoms, 80 k-points, bands at 10 k-points, spin-polarised): 35 s to 2.2 min each on 16 vCPUs.", "PBEsol+U single point, 2 runs (12 atoms, 15 k-points, spin-polarised): 10 s each on 4 vCPUs (Intel Xeon).", "PBEsol+U search for the lowest filling of the orbitals (12 atoms, 15 k-points, spin-polarised, light settings): 55 s on 4 vCPUs (Intel Xeon).", "Together these used 50 vCPU-minutes."]}}